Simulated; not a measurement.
{"formula": "RbBi2", "space_group": "Fd-3m", "property": "relaxed structure and ground state", "method": {"name": "r²SCAN+D3", "program": "dft", "in_general": "The crystal is relaxed with density functional theory in a plane-wave PAW code, using r²SCAN+D3, with spin. That is r²SCAN, a meta-GGA functional, with the D3(BJ) correction for dispersion forces. DFT starts from a learned potential's guess (PET-MAD or PET-OMat) where that lies near the starting structure, and from the starting structure too where the guess goes far. A few collinear magnetic orders are tried wherever a moment survives, and the relaxation keeps the starting symmetry unless such an order lowers it. All this is at 0 K, for perfectly ordered crystals, without zero-point energy, spin–orbit coupling or a Hubbard U. D3 adds an attraction between pairs of atoms, whose strength goes by their elements and their numbers of neighbours. It is used with Becke–Johnson damping and without its three-body term. D4 has one, but its pair terms differ too, since they depend on charges and have other fitted numbers. In the binding between layers, chains or molecules, that difference outweighed the triples in about half of 38 crystals that we compared. For some elements the pairs' strength can change abruptly with the number of neighbours, which put steps of up to 75 meV per atom in the energies of their measured crystals as we scaled the cells. Such steps turned up with Cr, Mn, Fe, Co, Ni, Ge, Mo, Tc, Ru, Pd, In, Sn, W, Re, Tl and Pb, though seldom with some of them."}, "structure": {"origin_choice": 2, "cell": {"a": 9.551}, "sites": [["Rb", "8a", 0.125, 0.125, 0.125], ["Bi", "16d", 0.5, 0.5, 0.5]], "relaxed_in": "r²SCAN+D3", "starting_structure": "a calculated one from the Materials Project", "before_relaxation": {"space_group": "Fd-3m", "origin_choice": 2, "cell": {"a": 9.603}, "sites": [["Rb", "8a", 0.125, 0.125, 0.125], ["Bi", "16d", 0.5, 0.5, 0.5]]}}, "values": {"volume_Å3_per_atom": 36.31, "density_g_per_cm3": 7.67, "formation_energy_eV_per_atom": -0.377, "band_gap_eV": 0.0, "magnetic_order": "none"}, "notes_on_the_results": {"notes": ["Relaxed RbBi₂: space group Fd-3m, 6 atoms in the primitive cell, 36.31 Å³ per atom, 7.67 g/cm³", "Neighbours: Rb has 12 Bi at 3.96 Å and 4 Rb at 4.14 Å. Bi has 6 Bi at 3.38 Å and 6 Rb at 3.96 Å.", "Formation energy: −0.377 eV per atom, from bcc Rb (space group Im-3m) and rhombohedral Bi (space group R-3m).", "Magnetism: no moments survive from a start with parallel spins. The first, coarse run had moments, which died in the relaxation.", "Band gap (r²SCAN+D3): none, so it is a metal. The density of states at the Fermi level, averaged over about 0.1 eV, is 0.40 per eV per atom."]}, "run_times": {"this_calculation": ["r²SCAN+D3 single point, 3 runs (6 atoms): from 4 s (6×6×6 k-mesh, light settings) to 7 s (4×4×4 k-mesh, spin-polarised) on 4 vCPUs (AMD EPYC), summing to 17 s.", "r²SCAN+D3 relaxation, 3 runs (6 atoms, 4 steps): from 9 s to 10 s (both of those: 6×6×6 k-mesh, spin-polarised) on 4 vCPUs (AMD EPYC), summing to 28 s.", "r²SCAN+D3 single point with band energies, 2 runs (6 atoms, bands at 45 k-points): 8 s (6×6×6 k-mesh) and 9 s (432 k-points) on 4 vCPUs (AMD EPYC).", "s-dftd3, D3 dispersion energies at several volumes (6 atoms): 1 s on 4 vCPUs (AMD EPYC).", "Together these used 4.2 vCPU-minutes."]}}